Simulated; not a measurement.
{"formula": "Ag3Bi3ZrS8", "space_group": "R-3m", "property": "refractive index and optical absorption", "method": {"name": "r²SCAN by independent particles, moved to HSE06's gap, without excitons, local fields, phonons or spin–orbit coupling", "program": "dft", "known_error": "In our tests on 54 crystals with direct gaps over 1.2 eV, it missed the refractive index measured below the gap by 3% on average, while Abbe numbers were about a quarter too high, and absorption near the edge was often only half the measured."}, "notes": ["If p, d or f levels of Bi form a band edge, spin–orbit coupling mixes them, which can brighten a weak or forbidden transition, though not one that parity forbids, and can shrink the spread between polarisations.", "The onsets share the error of HSE06's gap. In our tests on 56 compounds of Tl, Pb or Bi, HSE06 without spin–orbit coupling missed the measured gap by 0.5 eV on average, and was usually too wide.", "Coordinates of k are in the reciprocal axes of the conventional cell.", "The remaining notes are on the crystal's structure and ground state.", "r²SCAN puts Cu's and Ag's filled d levels too high, so such a compound's gap is typically 0.6 to 1.1 eV too narrow, and can close.", "With spin–orbit coupling a gap in r²SCAN is usually too narrow, so it needn't be nearer the real one than the gap without."], "caution": "Some of these results are doubtful; see the notes after them.", "structure": {"cell": {"a": 7.983, "c": 18.95}, "sites": [["Ag", "9d", 0.5, 0, 0.5], ["Bi", "9e", 0.5, 0, 0], ["Zr", "3a", 0, 0, 0], ["S", "6c", 0, 0, 0.2462], ["S", "18h", 0.1545, 0.8455, 0.0785]], "relaxed_in": "r²SCAN", "starting_structure": "a calculated one from the Alexandria database"}, "values": {"refractive_index_at_long_wavelengths": 3.43, "electronic_permittivity": 11.8, "refractive_index_at_589_nm": 4.57, "refractive_index_at_589_nm_by_polarisation": {"across c": 4.94, "along c": 3.7}, "birefringence_at_long_wavelengths": 0.398, "birefringence_at_589_nm": 1.239, "abbe_number": null, "onset_of_direct_absorption_at_1_per_μm_eV": 2.05, "onset_above_band_gap_eV": 0.63, "onset_of_direct_absorption_at_10_per_μm_eV": 2.21, "direct_absorption_at_589_nm_per_μm": 3.6, "efficiency_of_an_ideal_solar_cell_0.5_μm_thick_by_direct_absorption_percent": 14.0}, "ground_state": {"method": "r²SCAN", "program": "dft", "energy_above_hull_meV_per_atom": 24, "magnetic_order": "none"}, "notes_on_the_results": {"notes": ["Every transition is moved up by 0.48 eV, which makes the least direct gap 1.99 eV, as in HSE06. The band gap in HSE06 is 1.42 eV, and without phonons nothing is absorbed between the two.", "The transition across r²SCAN's least direct gap, at the zone-boundary point k = (0, 0.5, 1), is weak: its Kane energy 2|p|²/m is 0.48 eV, as a mean over polarisations (0.72 across c and 0.00 along c). The first transition at that point whose mean Kane energy is 1 eV or more lies 0.09 eV higher.", "Some polarisation reaches 1 per μm at 2.03 eV, and at 2.41 eV all of them do, a spread of 0.38 eV. By axis, it is first reached at 2.03 eV across c and 2.41 eV along c.", "Up to 9 eV, the mean ε₂, smoothed, has a peak of 24 at 3.5 eV.", "Light of 589 nm lies above the direct gap, so the index there is the real part of a complex one, which we haven't tested and which can change fast with the wavelength. The mean index rises by 0.4842 from 656 to 486 nm, for an Abbe number of 7.4, which doesn't count, since the crystal absorbs at or near those wavelengths.", "Sunlight (AM1.5G) offers 32.2 mA/cm² above the band gap of 1.42 eV, of which a film 500 nm thick on a mirror, with no reflection at its front, absorbs 13.9 by direct transitions. With only the radiative loss of a perfect absorber with that gap, a film's efficiency would be 14.0%. With so indirect a gap a real film also absorbs with a phonon's help, as silicon does, and could be far more efficient.", "Spin–orbit coupling, which is left out, narrows the least direct gap by 0.54 eV, and may move the onsets by as much. The absorption at 589 nm could then be much stronger. A solar cell's efficiency could be far from this one."]}, "run_times": {"this_property": ["HSE06 single point with band energies (15 atoms, 50 k-points, bands at 3 k-points): 41 s on 16 vCPUs (AMD EPYC).", "r²SCAN single point with independent-particle optics, 2 runs (15 atoms, 4×4×4 k-mesh): 19 s (1 k-point for the optics, 31 empty bands) and 6.8 min (70 empty bands) on 4 vCPUs (AMD EPYC).", "Together these used 39 vCPU-minutes."]}}